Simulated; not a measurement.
{"series": "A free film of a compound in the phase wurtzite (P6₃mc) with (10-10) faces, 6 layers of cations thick, in a 2×1 cell, at its crystal's own lattice, with 2 × (NH3 taken up) on each face of the cell", "what_changes": "the compound", "about": "These values are gathered from the members' own records, and the series may have further members that aren't given here. A pair of members is compared in the methods that have both. The methods disagree on it if two put it in opposite orders, each by more than any stated margin, and it's otherwise too close to tell if one is within that margin. Signs are counted likewise. A percentage is null where the mean size is within the margin. Agreement between methods doesn't show that they're right.", "quantities": [{"quantity": "the mean surface energy of its two faces, against free NH3 at 0 K, in J/m²", "methods_and_checks": ["Single points, in VASP unless another code is named, on r²SCAN+rVV10 structures that the learned potential PET-MAD searched, at 0 K with static nuclei. One-shot HSE06 is HSE06's energy and levels on r²SCAN+rVV10's orbitals, without self-consistency. r²SCAN+rVV10's adsorption energies of water, with no vibrations, against 10 heats measured on oxides' powders: 39% off on average (our mark is 25%), and 10 are too large in size; the changes between them are 59% off (mark 50%), and 26 of 33 go the right way. This missed our marks. r²SCAN+rVV10's adsorption energies of water and ammonia, with no vibrations, against 6 from thermal desorption off single faces of TiO2 and MgO: 24% off on average (our mark is 25%), and 5 are too large in size; the changes between them are 40% off (mark 50%), and 6 of 6 go the right way. This met our marks. r²SCAN+rVV10's surface energies with water, against 7 measured on powders: 62% off on average (our mark is 25%), and 0 are too large in size; the changes between them are 92% off (mark 50%), and 13 of 17 go the right way. This missed our marks. A search with twice the effort, from another seed, found a lower form, by over 0.02 J/m², in 3 of 34 films with an ending or moved ions that keep their phase. The largest gain was 0.09 J/m², or 8% of their mean surface energy. The records give the forms so found, but a film with no such start may have missed as much."], "members": [{"member": "AlN", "r²SCAN+rVV10": 0.06, "r²SCAN": 0.013, "PBEsol": 0.008, "LDA": -0.232, "one-shot HSE06": 0.082}, {"member": "GaN", "r²SCAN+rVV10": 0.018, "r²SCAN": -0.054, "PBEsol": -0.09, "LDA": -0.283, "one-shot HSE06": -0.027}, {"member": "ZnO", "note": "It lies on another cut of the crystal than the one that breaks the fewest bonds, on which it ended higher or left its phase. Its cut leaves part of a rumpled layer on each face, so each of its layers here joins parts of two. Like films may lie on either cut, and a difference between them can be mainly due to that. The bare film that its change counts from lies on another cut of the crystal, so that change includes rearranging the film from one cut to the other.", "r²SCAN+rVV10": 0.016, "r²SCAN": -0.025, "PBEsol": -0.115, "LDA": -0.291, "one-shot HSE06": -0.05}], "agreement": {"margin": 0.02, "all methods": {"on_each_member's_sign": {"agree": 0, "disagree": 1, "too_close_to_tell": 2}, "on_each_pair's_order": {"agree": 2, "disagree": 1}}, "r²SCAN against r²SCAN+rVV10": {"on_each_member's_sign": {"agree": 0, "disagree": 0, "too_close_to_tell": 3}, "on_each_pair's_order": {"agree": 2, "disagree": 0, "too_close_to_tell": 1}, "mean_difference": -0.0533, "mean_absolute_difference_as_percent_of_the_mean_size": 170.2, "mean_absolute_difference_in_changes_between_members_as_percent_of_their_mean_size": 70.5}, "PBEsol against r²SCAN+rVV10": {"on_each_member's_sign": {"agree": 0, "disagree": 0, "too_close_to_tell": 3}, "on_each_pair's_order": {"agree": 2, "disagree": 0, "too_close_to_tell": 1}, "mean_difference": -0.097, "mean_absolute_difference_as_percent_of_the_mean_size": 309.6, "mean_absolute_difference_in_changes_between_members_as_percent_of_their_mean_size": 179.5}, "LDA against r²SCAN+rVV10": {"on_each_member's_sign": {"agree": 0, "disagree": 1, "too_close_to_tell": 2}, "on_each_pair's_order": {"agree": 2, "disagree": 0, "too_close_to_tell": 1}, "mean_difference": -0.3, "mean_absolute_difference_as_percent_of_the_mean_size": 957.4, "mean_absolute_difference_in_changes_between_members_as_percent_of_their_mean_size": 34.1}, "one-shot HSE06 against r²SCAN+rVV10": {"on_each_member's_sign": {"agree": 1, "disagree": 0, "too_close_to_tell": 2}, "on_each_pair's_order": {"agree": 2, "disagree": 0, "too_close_to_tell": 1}, "mean_difference": -0.0297, "mean_absolute_difference_as_percent_of_the_mean_size": 141.5, "mean_absolute_difference_in_changes_between_members_as_percent_of_their_mean_size": 200.0}}}, {"quantity": "the film's energy over the compound's usual crystal, against free NH3 at 0 K, in meV per cation", "methods_and_checks": ["Single points, in VASP unless another code is named, on r²SCAN+rVV10 structures that the learned potential PET-MAD searched, at 0 K with static nuclei. One-shot HSE06 is HSE06's energy and levels on r²SCAN+rVV10's orbitals, without self-consistency. r²SCAN+rVV10's adsorption energies of water, with no vibrations, against 10 heats measured on oxides' powders: 39% off on average (our mark is 25%), and 10 are too large in size; the changes between them are 59% off (mark 50%), and 26 of 33 go the right way. This missed our marks. r²SCAN+rVV10's adsorption energies of water and ammonia, with no vibrations, against 6 from thermal desorption off single faces of TiO2 and MgO: 24% off on average (our mark is 25%), and 5 are too large in size; the changes between them are 40% off (mark 50%), and 6 of 6 go the right way. This met our marks. r²SCAN+rVV10's surface energies with water, against 7 measured on powders: 62% off on average (our mark is 25%), and 0 are too large in size; the changes between them are 92% off (mark 50%), and 13 of 17 go the right way. This missed our marks. A search with twice the effort, from another seed, found a lower form, by over 0.02 J/m², in 3 of 34 films with an ending or moved ions that keep their phase. The largest gain was 0.09 J/m², or 8% of their mean surface energy. The records give the forms so found, but a film with no such start may have missed as much."], "members": [{"member": "AlN", "r²SCAN+rVV10": 9.6, "r²SCAN": 2.1, "PBEsol": 1.2, "LDA": -37.2, "one-shot HSE06": 13.1}, {"member": "GaN", "r²SCAN+rVV10": 3.1, "r²SCAN": -9.4, "PBEsol": -15.4, "LDA": -48.6, "one-shot HSE06": -4.6}, {"member": "ZnO", "note": "It lies on another cut of the crystal than the one that breaks the fewest bonds, on which it ended higher or left its phase. Its cut leaves part of a rumpled layer on each face, so each of its layers here joins parts of two. Like films may lie on either cut, and a difference between them can be mainly due to that. The bare film that its change counts from lies on another cut of the crystal, so that change includes rearranging the film from one cut to the other.", "r²SCAN+rVV10": 2.8, "r²SCAN": -4.3, "PBEsol": -20.1, "LDA": -50.9, "one-shot HSE06": -8.8}], "agreement": {"margin": 3.0, "all methods": {"on_each_member's_sign": {"agree": 0, "disagree": 2, "too_close_to_tell": 1}, "on_each_pair's_order": {"agree": 2, "disagree": 1}}, "r²SCAN against r²SCAN+rVV10": {"on_each_member's_sign": {"agree": 0, "disagree": 1, "too_close_to_tell": 2}, "on_each_pair's_order": {"agree": 2, "disagree": 0, "too_close_to_tell": 1}, "mean_difference": -9.03, "mean_absolute_difference_as_percent_of_the_mean_size": 174.8, "mean_absolute_difference_in_changes_between_members_as_percent_of_their_mean_size": 79.4}, "PBEsol against r²SCAN+rVV10": {"on_each_member's_sign": {"agree": 0, "disagree": 1, "too_close_to_tell": 2}, "on_each_pair's_order": {"agree": 2, "disagree": 0, "too_close_to_tell": 1}, "mean_difference": -16.6, "mean_absolute_difference_as_percent_of_the_mean_size": 321.3, "mean_absolute_difference_in_changes_between_members_as_percent_of_their_mean_size": 213.2}, "LDA against r²SCAN+rVV10": {"on_each_member's_sign": {"agree": 0, "disagree": 2, "too_close_to_tell": 1}, "on_each_pair's_order": {"agree": 2, "disagree": 0, "too_close_to_tell": 1}, "mean_difference": -50.7, "mean_absolute_difference_as_percent_of_the_mean_size": 981.9, "mean_absolute_difference_in_changes_between_members_as_percent_of_their_mean_size": 101.5}, "one-shot HSE06 against r²SCAN+rVV10": {"on_each_member's_sign": {"agree": 1, "disagree": 1, "too_close_to_tell": 1}, "on_each_pair's_order": {"agree": 2, "disagree": 0, "too_close_to_tell": 1}, "mean_difference": -5.27, "mean_absolute_difference_as_percent_of_the_mean_size": 147.1, "mean_absolute_difference_in_changes_between_members_as_percent_of_their_mean_size": 222.1}}}, {"quantity": "the film's gap, in eV", "methods_and_checks": ["Single points, in VASP unless another code is named, on r²SCAN+rVV10 structures that the learned potential PET-MAD searched, at 0 K with static nuclei. One-shot HSE06 is HSE06's energy and levels on r²SCAN+rVV10's orbitals, without self-consistency. The crystals' ionisation energies in HSE06, one-shot or self-consistent, against 9 from photoemission on oxides and GaN: 7% off on average (our mark is 10%), and 3 are too large in size; the changes between them are 71% off (mark 50%), and 24 of 27 go the right way. This missed our marks. A search with twice the effort, from another seed, found a lower form, by over 0.02 J/m², in 3 of 34 films with an ending or moved ions that keep their phase. The largest gain was 0.09 J/m², or 8% of their mean surface energy. The records give the forms so found, but a film with no such start may have missed as much. With hydrogen on the faces, the levels depend on which of several nearly tied arrangements is lowest. In 33 of our first 94 watered films with several forms, those within 0.1 eV of each other differed by over 0.5 eV in the vacuum's step, and by up to 1.9 eV, or 30% of an ionisation energy. One-shot gaps are wider than self-consistent ones by 10% in TiO2, 32% in CeO2, and within 5% of them in our other compounds that had both."], "members": [{"member": "AlN", "r²SCAN+rVV10": 4.17, "one-shot HSE06": 4.97}, {"member": "GaN", "r²SCAN+rVV10": 2.6, "one-shot HSE06": 3.54}, {"member": "ZnO", "note": "It lies on another cut of the crystal than the one that breaks the fewest bonds, on which it ended higher or left its phase. Its cut leaves part of a rumpled layer on each face, so each of its layers here joins parts of two. Like films may lie on either cut, and a difference between them can be mainly due to that. The bare film that its change counts from lies on another cut of the crystal, so that change includes rearranging the film from one cut to the other.", "r²SCAN+rVV10": 1.56, "one-shot HSE06": 2.92}], "agreement": {"margin": 0.05, "one-shot HSE06 against r²SCAN+rVV10": {"on_each_member's_sign": {"agree": 3, "disagree": 0}, "on_each_pair's_order": {"agree": 3, "disagree": 0}, "mean_difference": 1.03, "mean_absolute_difference_as_percent_of_the_mean_size": 37.2, "mean_absolute_difference_in_changes_between_members_as_percent_of_their_mean_size": 21.5}}}, {"quantity": "the crystal's ionisation energy through the film's faces, as their mean, in eV", "methods_and_checks": ["Single points, in VASP unless another code is named, on r²SCAN+rVV10 structures that the learned potential PET-MAD searched, at 0 K with static nuclei. One-shot HSE06 is HSE06's energy and levels on r²SCAN+rVV10's orbitals, without self-consistency. The crystals' ionisation energies in HSE06, one-shot or self-consistent, against 9 from photoemission on oxides and GaN: 7% off on average (our mark is 10%), and 3 are too large in size; the changes between them are 71% off (mark 50%), and 24 of 27 go the right way. This missed our marks. A search with twice the effort, from another seed, found a lower form, by over 0.02 J/m², in 3 of 34 films with an ending or moved ions that keep their phase. The largest gain was 0.09 J/m², or 8% of their mean surface energy. The records give the forms so found, but a film with no such start may have missed as much. With hydrogen on the faces, the levels depend on which of several nearly tied arrangements is lowest. In 33 of our first 94 watered films with several forms, those within 0.1 eV of each other differed by over 0.5 eV in the vacuum's step, and by up to 1.9 eV, or 30% of an ionisation energy. One-shot gaps are wider than self-consistent ones by 10% in TiO2, 32% in CeO2, and within 5% of them in our other compounds that had both."], "members": [{"member": "AlN", "r²SCAN+rVV10": 5.95, "one-shot HSE06": 6.52}, {"member": "GaN", "r²SCAN+rVV10": 5.33, "one-shot HSE06": 5.88}, {"member": "ZnO", "note": "It lies on another cut of the crystal than the one that breaks the fewest bonds, on which it ended higher or left its phase. Its cut leaves part of a rumpled layer on each face, so each of its layers here joins parts of two. Like films may lie on either cut, and a difference between them can be mainly due to that. The bare film that its change counts from lies on another cut of the crystal, so that change includes rearranging the film from one cut to the other.", "r²SCAN+rVV10": 4.0, "one-shot HSE06": 5.06}], "agreement": {"margin": 0.05, "one-shot HSE06 against r²SCAN+rVV10": {"on_each_member's_sign": {"agree": 3, "disagree": 0}, "on_each_pair's_order": {"agree": 3, "disagree": 0}, "mean_difference": 0.727, "mean_absolute_difference_as_percent_of_the_mean_size": 14.3, "mean_absolute_difference_in_changes_between_members_as_percent_of_their_mean_size": 26.2}}}, {"quantity": "the energy of the change from the bare film, against free NH3 at 0 K, in eV for each (NH3 taken up)", "methods_and_checks": ["Single points, in VASP unless another code is named, on r²SCAN+rVV10 structures that the learned potential PET-MAD searched, at 0 K with static nuclei. One-shot HSE06 is HSE06's energy and levels on r²SCAN+rVV10's orbitals, without self-consistency. r²SCAN+rVV10's adsorption energies of water, with no vibrations, against 10 heats measured on oxides' powders: 39% off on average (our mark is 25%), and 10 are too large in size; the changes between them are 59% off (mark 50%), and 26 of 33 go the right way. This missed our marks. r²SCAN+rVV10's adsorption energies of water and ammonia, with no vibrations, against 6 from thermal desorption off single faces of TiO2 and MgO: 24% off on average (our mark is 25%), and 5 are too large in size; the changes between them are 40% off (mark 50%), and 6 of 6 go the right way. This met our marks. r²SCAN+rVV10's surface energies with water, against 7 measured on powders: 62% off on average (our mark is 25%), and 0 are too large in size; the changes between them are 92% off (mark 50%), and 13 of 17 go the right way. This missed our marks. A search with twice the effort, from another seed, found a lower form, by over 0.02 J/m², in 3 of 34 films with an ending or moved ions that keep their phase. The largest gain was 0.09 J/m², or 8% of their mean surface energy. The records give the forms so found, but a film with no such start may have missed as much."], "members": [{"member": "AlN", "r²SCAN+rVV10": -2.485, "r²SCAN": -2.343, "PBEsol": -2.258, "LDA": -2.594, "one-shot HSE06": -2.197}, {"member": "GaN", "r²SCAN+rVV10": -2.142, "r²SCAN": -1.991, "PBEsol": -1.919, "LDA": -2.267, "one-shot HSE06": -1.875}, {"member": "ZnO", "note": "It lies on another cut of the crystal than the one that breaks the fewest bonds, on which it ended higher or left its phase. Its cut leaves part of a rumpled layer on each face, so each of its layers here joins parts of two. Like films may lie on either cut, and a difference between them can be mainly due to that. The bare film that its change counts from lies on another cut of the crystal, so that change includes rearranging the film from one cut to the other.", "r²SCAN+rVV10": -1.339, "r²SCAN": -1.198, "PBEsol": -1.169, "LDA": -1.494, "one-shot HSE06": -1.111}], "agreement": {"margin": 0.03, "all methods": {"on_each_member's_sign": {"agree": 3, "disagree": 0}, "on_each_pair's_order": {"agree": 3, "disagree": 0}}, "r²SCAN against r²SCAN+rVV10": {"on_each_member's_sign": {"agree": 3, "disagree": 0}, "on_each_pair's_order": {"agree": 3, "disagree": 0}, "mean_difference": 0.145, "mean_absolute_difference_as_percent_of_the_mean_size": 7.3, "mean_absolute_difference_in_changes_between_members_as_percent_of_their_mean_size": 0.9}, "PBEsol against r²SCAN+rVV10": {"on_each_member's_sign": {"agree": 3, "disagree": 0}, "on_each_pair's_order": {"agree": 3, "disagree": 0}, "mean_difference": 0.207, "mean_absolute_difference_as_percent_of_the_mean_size": 10.4, "mean_absolute_difference_in_changes_between_members_as_percent_of_their_mean_size": 5.0}, "LDA against r²SCAN+rVV10": {"on_each_member's_sign": {"agree": 3, "disagree": 0}, "on_each_pair's_order": {"agree": 3, "disagree": 0}, "mean_difference": -0.13, "mean_absolute_difference_as_percent_of_the_mean_size": 6.5, "mean_absolute_difference_in_changes_between_members_as_percent_of_their_mean_size": 4.0}, "one-shot HSE06 against r²SCAN+rVV10": {"on_each_member's_sign": {"agree": 3, "disagree": 0}, "on_each_pair's_order": {"agree": 3, "disagree": 0}, "mean_difference": 0.261, "mean_absolute_difference_as_percent_of_the_mean_size": 13.1, "mean_absolute_difference_in_changes_between_members_as_percent_of_their_mean_size": 5.2}}}, {"quantity": "the mean surface stress, in N/m", "methods_and_checks": ["Single points, in VASP unless another code is named, on r²SCAN+rVV10 structures that the learned potential PET-MAD searched, at 0 K with static nuclei. One-shot HSE06 is HSE06's energy and levels on r²SCAN+rVV10's orbitals, without self-consistency. It hasn't been checked against measurements. A search with twice the effort, from another seed, found a lower form, by over 0.02 J/m², in 3 of 34 films with an ending or moved ions that keep their phase. The largest gain was 0.09 J/m², or 8% of their mean surface energy. The records give the forms so found, but a film with no such start may have missed as much."], "members": [{"member": "AlN", "r²SCAN+rVV10": -0.97}, {"member": "GaN", "r²SCAN+rVV10": -0.2}, {"member": "ZnO", "note": "It lies on another cut of the crystal than the one that breaks the fewest bonds, on which it ended higher or left its phase. Its cut leaves part of a rumpled layer on each face, so each of its layers here joins parts of two. Like films may lie on either cut, and a difference between them can be mainly due to that. The bare film that its change counts from lies on another cut of the crystal, so that change includes rearranging the film from one cut to the other.", "r²SCAN+rVV10": -0.09}]}, {"quantity": "the polar shift in the film's middle, as a percentage of the crystal's", "methods_and_checks": ["Single points, in VASP unless another code is named, on r²SCAN+rVV10 structures that the learned potential PET-MAD searched, at 0 K with static nuclei. One-shot HSE06 is HSE06's energy and levels on r²SCAN+rVV10's orbitals, without self-consistency. It hasn't been checked against measurements. A search with twice the effort, from another seed, found a lower form, by over 0.02 J/m², in 3 of 34 films with an ending or moved ions that keep their phase. The largest gain was 0.09 J/m², or 8% of their mean surface energy. The records give the forms so found, but a film with no such start may have missed as much. With hydrogen on the faces, the levels depend on which of several nearly tied arrangements is lowest. In 33 of our first 94 watered films with several forms, those within 0.1 eV of each other differed by over 0.5 eV in the vacuum's step, and by up to 1.9 eV, or 30% of an ionisation energy."], "members": [{"member": "AlN", "r²SCAN+rVV10": 100.0}, {"member": "GaN", "r²SCAN+rVV10": 100.0}, {"member": "ZnO", "note": "It lies on another cut of the crystal than the one that breaks the fewest bonds, on which it ended higher or left its phase. Its cut leaves part of a rumpled layer on each face, so each of its layers here joins parts of two. Like films may lie on either cut, and a difference between them can be mainly due to that. The bare film that its change counts from lies on another cut of the crystal, so that change includes rearranging the film from one cut to the other.", "r²SCAN+rVV10": 100.0}]}]}